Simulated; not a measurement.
{"formula": "Cu4CoBr6F", "space_group": "Cm", "property": "magnetic ground state among collinear orders", "method": {"name": "r²SCAN+U (U = 2.3 eV on Co)", "program": "dft", "known_error": "On oxides and halides with a U in our tests, it told rightly whether a magnet has a net moment or is an antiferromagnet in 158 of 184, missed measured ordered moments by 0.3 μB on average, and gave an order to 10 of 11 that really have none. Its competing phases and elements may have used any of our builds. Put on one zero, their energies agreed within 0.13 meV per atom in nine of ten, but about one magnetic run in fifty ended in another state."}, "notes": ["The moments are spins alone, and a site's is that within a sphere whose radius is about 0.4 of its atom's shortest bond.", "A label such as Cu1 counts that element's sites, in the structure's order.", "The polarisation is averaged over about 0.1 eV.", "r²SCAN binds monovalent Cu in halides too weakly against divalent Cu and the metal, by 0.3 to 0.5 eV for each Cu atom in our tests against measurement. So it makes the real CuCl, CuBr and CuI unstable, and halides with less Cu too stable.", "With a U, an order of the d orbitals can distort a crystal far more than it really does."], "caution": "Some of these results are doubtful; see the notes after them.", "structure": {"cell": {"a": 12.549, "b": 7.612, "c": 7.418, "beta": 125.16}, "sites": [["Cu", "2a", 0, 0, 0], ["Cu", "2a", 0.0461, 0, 0.5927], ["Cu", "4b", 0.2597, 0.2381, 0.0878], ["Co", "2a", 0.3968, 0, 0.7001], ["Br", "2a", 0.1475, 0, 0.398], ["Br", "2a", 0.6361, 0, 0.0381], ["Br", "4b", 0.3525, 0.2554, 0.8798], ["Br", "4b", 0.4303, 0.2276, 0.4786], ["F", "2a", 0.1464, 0, 0.9458]], "relaxed_in": "r²SCAN+U (U = 2.3 eV on Co)", "starting_structure": "a calculated one, made by putting other elements into a structure from the Materials Project or the Crystallography Open Database and relaxing it with the learned potential PET-OMat"}, "values": {"magnetic_order": "ferromagnetic", "kind_of_order_is_decided_in_this_method": true, "net_moment_μB_per_formula_unit": 2.0, "magnetisation_T": 0.08, "site_moments_μB": {"Cu1": -0.17, "Cu3": -0.16, "Cu2": -0.18, "Co": 2.62}, "spin_polarisation_at_fermi_level_percent": 100, "whole_band_gap_of_the_insulating_spin_eV": 1.64, "list_of_orders": [{"order": "parallel spins", "energy_meV_per_magnetic_atom": 0}, {"order": "spins opposed in all of the Co–Co pairs at 7.34 Å and none at 7.42 Å", "energy_meV_per_magnetic_atom": 21}, {"order": "spins opposed in none of the Co–Co pairs at 7.34 Å and all at 7.42 Å", "energy_meV_per_magnetic_atom": 29}, {"order": "spins opposed in all of the Co–Co pairs at 7.34 Å and all at 7.42 Å", "energy_meV_per_magnetic_atom": 41}]}, "ground_state": {"method": "r²SCAN+U", "program": "dft", "energy_above_hull_meV_per_atom": 148}, "notes_on_the_results": {"notes": ["By their coarse meshes of k-points, the list's energies can be several meV off.", "The crystal's relaxation moved far from the starting structure.", "The crystal's relaxation began in space group F-43m with 12 atoms in the primitive cell, and didn't keep that symmetry.", "This is the lowest state found from 37 collinear starts. The list's distances and energies, per Co, are from rougher runs with fewer k-points, on the structure relaxed from parallel spins. With the full k-points, and relaxed only where that promised a gain, the best other state lies 21 meV per Co higher. The list leaves out further states, from +39 up.", "The electrons with a U may settle in several states, and this is the lowest that a search found in this cell. The orbitals with a U have less symmetry than the starting structure, and the atoms were free to follow. A run that starts from free atoms' orbitals, with high parallel spins, ends instead in another metallic state with moments of 1.3 μB. That lies 29 meV per atom above the lowest state that a search of the orbitals finds, with both on a starting guess that a learned potential had relaxed and DFT hadn't.", "The ground state's Fermi level lies about 0.1 eV below a gap of about 1.3 eV, with 1 hole between them for every 12 atoms. It is a half-metal, with its gap in the minority spin.", "The crystal comes out as a metal with its U, which suits insulators: a U favours moments, and an order of charges or orbitals that would open a gap can be missed."]}}